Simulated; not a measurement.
{"formula": "Mg8PtBi2", "space_group": "C2/m", "property": "plasma frequency and Fermi velocity", "method": {"name": "r²SCAN", "program": "The DFT code and BoltzTraP2 26.3.1", "known_error": "In our tests on 28 metals, its plasma frequencies missed the measured ones by 13% in the median and were mostly too high, most of all in the magnets Fe and FeSn, at 1.7 and 2.6 times the measured."}, "notes": ["BoltzTraP2 interpolated the bands from 613 irreducible k-points. The sums over the Fermi surface are at 300 K, without spin–orbit coupling. The plasma frequency is Drude's, unscreened. All electrons are taken to have one mean free path λ, which isn't calculated. Correlations that make electrons heavier are left out."], "values": {"plasma_frequency_eV": 3.63, "rms_fermi_velocity_1e5_m_per_s": 6.79, "resistivity_times_mean_free_path_1e-16_ohm_m2": 26.6, "lowest_plasma_frequency_eV": 2.47, "highest_plasma_frequency_eV": 4.2, "resistivity_times_mean_free_path_along_best_axis_1e-16_ohm_m2": 19.8, "resistivity_times_mean_free_path_along_worst_axis_1e-16_ohm_m2": 51.1}, "structure": {"cell": {"a": 20.64, "b": 4.438, "c": 5.886, "beta": 95.88}, "sites": [["Mg", "4i", 0.0709, 0, 0.6487], ["Mg", "4i", 0.1311, 0, 0.1495], ["Mg", "4i", 0.2386, 0, 0.803], ["Mg", "4i", 0.4704, 0, 0.7659], ["Pt", "2a", 0, 0, 0], ["Bi", "4i", 0.3405, 0, 0.4798]], "relaxed_in": "r²SCAN", "starting_structure": "a calculated one from the Alexandria database"}, "ground_state": {"method": "r²SCAN", "program": "dft", "energy_above_hull_meV_per_atom": 100, "magnetic_order": "none"}, "notes_on_the_results": {"notes": ["The plasma frequency is 4.20 eV at 29° from the normal to the ab plane, 3.98 along b and 2.47 at 14° from [10−1], with a root mean square of 3.63. On their own k-mesh, these sums have 0.27 states per eV and atom at the Fermi level.", "The resistivity times λ is 19.8 × 10⁻¹⁶ Ω m² at 29° from the normal to the ab plane, 23.5 along b and 51.1 at 14° from [10−1], with a harmonic mean of 26.6."]}, "run_times": {"this_property": ["r²SCAN single point with band energies, 5 runs (11 atoms, 196 k-points): from 16 s (bands at 320 k-points) to 25 s (bands at 613 k-points) on 16 vCPUs (AMD EPYC), summing to 95 s.", "BoltzTraP2, band interpolation and Boltzmann transport, 3 runs (11 atoms, 5 bands): from 4 s (95 irreducible k-points) to 6 s (248 irreducible k-points) on 4 vCPUs (AMD EPYC), summing to 15 s.", "Together these used 26 vCPU-minutes."]}}